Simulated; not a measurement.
{"formula": "BiAl2BO6", "space_group": "C2/c", "property": "band gap", "method": {"name": "HSE06, without phonons or spin–orbit coupling, but for the values that name the coupling", "program": "dft", "known_error": "In our tests on 56 compounds of Tl, Pb or Bi, HSE06 without spin–orbit coupling missed the measured gap by 0.5 eV on average, and was usually too wide."}, "notes": ["HSE06's band edges were sought on its k-mesh, at points where the ground state's bands lie at or near their edges, and where its own levels pointed to a narrower gap. So a place that symmetry doesn't fix is usually taken from those bands, and is only rough.", "The change that spin–orbit coupling makes to the gap is from HSE06 made self-consistent with it.", "In our tests on 16 gaps under 4 eV, HSE06 with the coupling was 0.2 eV narrower than measured on average, and it can be 1 eV narrower in an ionic crystal.", "Coordinates of k are in the reciprocal axes of the conventional cell."], "structure": {"cell": {"a": 10.354, "b": 8.589, "c": 5.941, "beta": 119.38}, "sites": [["Bi", "4e", 0, 0.1912, 0.25], ["Al", "8f", 0.2045, 0.432, 0.147], ["B", "4e", 0, 0.8141, 0.25], ["O", "8f", 0.0886, 0.2771, 0.9822], ["O", "8f", 0.1019, 0.0899, 0.7], ["O", "8f", 0.1706, 0.4212, 0.4162]], "relaxed_in": "r²SCAN", "starting_structure": "a calculated one from the Alexandria database"}, "values": {"band_gap_eV": 4.67, "gap_type": "indirect, but nearly direct", "valence_top_at": "near k = (0.5, 0, 0.19)", "conduction_bottom_at": "near k = (0.8, 0, −0.04)", "least_direct_gap_eV": 4.68, "least_direct_gap_at": "zone-boundary point k = (1, 0, 0)", "band_gap_with_spin_orbit_eV": 4.13, "gap_type_with_spin_orbit": "direct, or nearly so", "least_direct_gap_with_spin_orbit_eV": 4.13}, "ground_state": {"method": "r²SCAN", "program": "dft", "energy_above_hull_meV_per_atom": 96, "band_gap_eV": 3.91, "band_gap_with_spin_orbit_eV": 3.39, "magnetic_order": "none"}, "notes_on_the_results": {"notes": ["At their nearest, the two edges' k-points lie 0.25 Å⁻¹ apart."]}, "run_times": {"this_property": ["HSE06 single point with band energies, 2 runs (20 atoms): 15 s (18 k-points, bands at 5 k-points) and 22 s (30 k-points, bands at 7 k-points) on 16 vCPUs (AMD EPYC).", "HSE06+SOC single point with band energies (20 atoms, 18 k-points, bands at 5 k-points): 87 s on 16 vCPUs (AMD EPYC).", "Together these used 33 vCPU-minutes."]}}